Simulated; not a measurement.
{"formula": "SrCaGeS4", "space_group": "P2_1/m", "property": "orbital make-up of the electronic states", "method": {"name": "r²SCAN, with Löwdin's projections of the states", "program": "our DFT code", "known_error": "In our tests on 61 crystals, our DFT code and VASP agreed within 0.05 eV on a centre and 1 point on a share nine times in ten, but another choice of orbitals often changes a share by 10 to 60% of itself, and typically moves a centre by 0.1 eV, or by 0.3 for an early metal's d and 0.7 for a metal's p."}, "notes": ["Our DFT code projects the states on free atoms' orbitals, made orthogonal by Löwdin's method, and our own script averages over energy, so counts and shares are approximate.", "A shell's centre is the mean energy of the middle 80% of its filled states, over all its element's atoms, and its marks are the means around their 10% and 90% points. Its count includes its share of the bonds, so a formally empty shell has one too.", "Energies are from the valence-band top, and states are counted down to −17 eV. A shell may have gaps between its marks, so its centre is a mean and needn't be a level. Weight in a distant band can pull a mark far out, and the centre too.", "The shares of the highest filled and the lowest empty state are means over any states that are degenerate with them. Those within 0.3 eV can differ, since a flatter band nearby can outweigh that state.", "The rest of the states lies in shells that aren't named, such as most elements' outer s, or in no orbital, as between the atoms. Most metals' empty p shells aren't projected on, so their neighbours' counts and shares take in part of that weight.", "The empty d shells of Sr and Ca are projected on for the shares, and not for the counts.", "The d shells of Sr and Ca are wide enough to take in part of the neighbours' states, so their weight in the filled states can be too high.", "The remaining notes are on the crystal's structure and ground state.", "The gap in r²SCAN is typically 20 to 30% too narrow, by our tests."], "structure": {"cell": {"a": 6.623, "b": 6.696, "c": 8.032, "beta": 107.45}, "sites": [["Sr", "2e", 0.2447, 0.25, 0.4373], ["Ca", "2e", 0.2737, 0.25, 0.9451], ["Ge", "2e", 0.7328, 0.25, 0.8132], ["S", "2e", 0.9242, 0.25, 0.6311], ["S", "2e", 0.9263, 0.25, 0.0863], ["S", "4f", 0.4924, 0.0026, 0.2426]], "relaxed_in": "r²SCAN", "starting_structure": "a calculated one from the Alexandria database"}, "values": {"filled_shells": {"Ge 4s": {"electrons_per_atom": 1.1, "centre_eV": -10.22, "lower_mark_eV": -13.9, "upper_mark_eV": -6.9}, "Ge 4p": {"electrons_per_atom": 2.3, "centre_eV": null, "lower_mark_eV": null, "upper_mark_eV": -3.1}, "S 3p": {"electrons_per_atom": 5.0, "centre_eV": -2.02, "lower_mark_eV": -4.5, "upper_mark_eV": -0.7}}, "shares_within_0.3_eV_of_the_valence_band_top_percent": {"S 3p": 97, "Sr 4d": 1, "Ca 3d": 1, "the rest": 2}, "shares_within_0.3_eV_of_the_conduction_band_bottom_percent": {"S 3p": 33, "Ge 4s": 32, "Sr 4d": 10, "Ca 3d": 9, "Ge 4p": 1, "the rest": 15}, "shares_of_the_highest_filled_state_percent": {"S 3p": 98, "the rest": 1}, "shares_of_the_lowest_empty_state_percent": {"S 3p": 33, "Ge 4s": 30, "Ca 3d": 13, "Sr 4d": 8, "the rest": 16}}, "ground_state": {"method": "r²SCAN", "program": "our DFT code", "energy_above_hull_meV_per_atom": 26, "magnetic_order": "none"}, "notes_on_the_results": {"notes": ["Part of Ge 4p lies far down, among the s bands, which pull its lower mark down to −12.1 eV, and can pull its centre too, which comes out at −6.49 eV, so neither is given as a value."]}, "run_times": {"this_property": ["Our DFT code, r²SCAN single point with density of states, 2 runs (14 atoms, 4×4×4 k-mesh, 648-point k-mesh for the density of states): 33 to 34 s each on 16 vCPUs (AMD EPYC).", "Of these, the runs added for the analysis of the shells (methods run: r²SCAN) used 8.8 vCPU-minutes.", "Of these, the runs added for the analysis of the band edges (methods run: r²SCAN) used 9.1 vCPU-minutes.", "A calculation may also rest on runs that weren't added for it."]}}